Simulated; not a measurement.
{"formula": "LaMgRh", "space_group": "Pnma", "property": "optical response and colour of a metal", "method": {"name": "r²SCAN", "program": "dft", "known_error": "In our tests on 21 metals, its reflectance near 633 nm missed the measured one by 4 percentage points in the median, but by 19 to 28 in copper, TiN and AuAl₂, and in an earlier test by 38 in VN."}, "notes": ["The spectrum is that of independent particles, without local fields or spin–orbit coupling. The free electrons' damping isn't calculated, but taken as 0.1 eV. The transitions between bands are smeared by 0.1 eV, and their lifetimes, which would smooth peaks and dips, are left out.", "A reflectance is a flat surface's at normal incidence, and the colour is that of its mirror reflection in daylight. They and ε are means over polarisations. The film is free-standing and has that mean ε, and the sunlight is AM1.5G. The sphere is far smaller than the wavelength, and a value for a range is a mean over photon energy. The dip is the lowest clear local minimum from 390 to 750 nm, and its place is only rough.", "r²SCAN misplaces the f levels of La, so the transitions from or to them are unreliable.", "The lowest plasmon is taken as the first energy at which ε₁ rises through zero with an ε₂ under 2, or under 5 if that zero is sharp. The strongest peak of energy loss can lie far higher. Over 8 eV ε₁ often grazes zero, so the plasmon can be many eV wide, and another zero could have counted. Its energy hasn't been tested against measurement.", "The remaining notes are on the crystal's structure and ground state.", "A crystal with this formula and space group has been made, but this one began from another, predicted structure, and needn't have the same arrangement of atoms."], "structure": {"cell": {"a": 7.303, "b": 4.171, "c": 8.886}, "sites": [["La", "4c", 0.0322, 0.25, 0.1815], ["Mg", "4c", 0.1329, 0.25, 0.5539], ["Rh", "4c", 0.2532, 0.25, 0.869]], "relaxed_in": "r²SCAN", "starting_structure": "a calculated one from the Alexandria database"}, "values": {"unscreened_plasma_energy_of_free_electrons_eV": 3.38, "least_unscreened_plasma_energy_over_polarisations_eV": 2.91, "polarisation_of_plasmon_and_onset": "along b", "lowest_plasmon_eV": 11.63, "interband_onset_eV": null, "reflectance_percent": {"450 nm": 55, "550 nm": 56, "633 nm": 51, "650 nm": 51}, "permittivity_at_633_nm": {"ε1": 3.8, "ε2": 21}, "dip_in_reflectance": {"wavelength_nm": 700, "reflectance_percent": 49}, "interband_ε2": {"0.5 eV": 72, "0.75 eV": 43, "1 eV": 34, "1.25 eV": 27, "1.5 eV": 20, "2 eV": 22, "3 eV": 15, "5 eV": 6.0}, "colour_CIELAB": {"L*": 79, "a*": -2, "b*": 0, "C*": 2}, "sunlight_absorbed_by_an_opaque_piece_percent": 42, "daylight_through_a_10_nm_film_percent": 21, "width_of_hyperbolic_range_eV": 0.0, "absorption_of_a_small_sphere_in_water_um2_per_um3": {"400 to 700 nm": 14, "700 to 1350 nm": 6.3}, "mean_interband_ε2_from_800_to_2500_nm": 37}, "ground_state": {"method": "r²SCAN", "program": "dft", "energy_above_hull_meV_per_atom": 0, "magnetic_order": "none"}, "notes_on_the_results": {"notes": ["The free electrons' plasma energy is 3.38 eV (3.5 along a, 3.6 along b and 2.9 along c). The plasmon is given for light polarised along b, where the crystal conducts best. That polarisation's ε₁ first rises through zero at 1.58 eV, but with an ε₂ of 22 that is too damped to count as a plasmon. The lowest zero that is sharp, or has little loss, is the plasmon at 11.63 eV.", "Up to 8 eV, the mean ε₂ of the transitions between bands has a local peak of 23 at 2.1 eV. For light polarised along b, the ε₂ of the transitions between bands is already over 1 at 0.3 eV, the lowest energy that is looked at, so no onset is given. A clear window, in which it stays under 1 just above the plasmon, is looked for only where the plasmon lies under 5 eV.", "At 633 nm, by axis, ε is 3.9 + 21i along a, 1.8 + 26i along b and 5.8 + 16i along c. Depending on the polarisation, it reflects 52% along a, 57% along b and 45% along c, a contrast of 11 points by the unrounded values.", "The absorption of a small sphere of it in water has no strong, clear peak between 0.5 and 5 eV, but rises to 88 μm² per μm³ by 5 eV. The sphere's plasmon needs ε₁ near −3.5 and a small ε₂.", "From 2.05 eV to 2.63 eV, ε₁ is negative for one polarisation and positive for another, and that is the widest of several such stretches. But to count as hyperbolic it has to be larger in size than ε₂ in both, and no such range is 0.05 eV wide. Within that stretch it comes nearest at 2.21 eV, where ε is −1.3 + 23i along a, −4.4 + 25i along b and 3.1 + 19i along c."]}, "run_times": {"this_property": ["r²SCAN single point with independent-particle optics (12 atoms, 240 k-points, 120-point k-mesh for the optics, 223 bands, k·p interpolation between the k-points): 96 s on 4 vCPUs (AMD EPYC)."]}}